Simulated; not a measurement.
{"formula": "La2ScIr3Ge4", "space_group": "P-4m2", "property": "relaxed structure and formation energy", "method": {"name": "r²SCAN", "program": "dft", "known_error": "On alloys and other crystals with few anions or none in our tests, it missed measured formation enthalpies by 0.05 eV per atom and volumes by 1.5% on average. Its competing phases and elements may have used any of our builds. Put on one zero, their energies agreed within 0.13 meV per atom in nine of ten, but about one magnetic run in fifty ended in another state."}, "notes": ["A learned potential took the relaxation's first steps, and DFT finished it. No distortion of lower symmetry was looked for, except any that an order of spins or orbitals brings, so the crystal may be unstable against one.", "The values with spin–orbit coupling rest on a further run, with no atom moved. All the others leave it out.", "The hull is built from a list of measured and predicted phases of these elements, in the same method. Most of those were relaxed by a learned potential and then loosely by DFT, which in a few left the potential's cell as it was.", "In our tests the cohesive energies of 22 transition metals missed by 0.4 eV per atom on average, and a compound carries its elements' errors in proportion.", "The states at the Fermi level are averaged over about 0.1 eV.", "A label such as Ir1 counts that element's sites, in the structure's order.", "The formation energy is relative to double hcp La, hcp Sc (ferromagnetic in r²SCAN, unlike the real metal; the moments lower that metal by about 40 meV per Sc atom), fcc Ir and diamond Ge.", "Our list of phases has no other structure of this formula, so none was compared."], "values": {"formation_energy_eV_per_atom": -0.869, "energy_above_hull_meV_per_atom": 86, "cohesive_energy_eV_per_atom": 5.75, "band_gap_eV": 0.0, "states_at_fermi_level_per_eV_per_atom": 0.57, "unenhanced_sommerfeld_coefficient_mJ_per_K2_per_mol_of_atoms": 1.34, "density_g_per_cm3": 10.0, "volume_Å3_per_atom": 19.76, "magnetic_order": "none", "formation_energy_with_spin_orbit_eV_per_atom": -0.865, "band_gap_with_spin_orbit_eV": 0.0, "states_at_fermi_level_with_spin_orbit_per_eV_per_atom": 0.58, "dimensions_of_bonding": 3, "is_polar": false, "nearest_neighbours_Å": {"Ir–Ge": 2.48, "Sc–Ge": 2.69, "La–Ge": 3.27}, "neighbours": {"La": "8 Ge (4 at 3.27 and 4 at 3.32 Å), 6 Ir (4 at 3.29 and 2 at 3.55 Å) and 2 Sc at 3.55 Å", "Sc": "4 Ge at 2.69 Å, 4 Ir at 3.04 Å and 4 La at 3.55 Å", "Ir1": "4 Ge at 2.69 Å, 4 Sc at 3.04 Å and 4 La at 3.55 Å", "Ir2": "5 Ge (1 at 2.48 and 4 at 2.49 Å) and 4 La at 3.29 Å", "Ge1 and Ge2": "4 Ir at 2.49 Å, 4 Ge at 3.04 Å and 4 La at 3.32 Å", "Ge3": "3 Ir (1 at 2.48 and 2 at 2.69 Å), 2 Sc at 2.69 Å and 4 La at 3.27 Å"}, "shortest_distances_of_other_pairs_Å": {"Ir–Ir": 3.95}, "lowest_mixture_of_other_formulas": [{"formula": "La3Ir4Ge4", "space_group": "Immm", "share_of_atoms": 0.367, "formation_energy_eV_per_atom": -0.922, "structure_is_by_analogy": true}, {"formula": "ScIrGe", "space_group": "Pnma", "share_of_atoms": 0.3, "formation_energy_eV_per_atom": -1.035, "structure_is_from": "the Materials Project"}, {"formula": "La2IrGe3", "space_group": "P6/mmm", "share_of_atoms": 0.2, "formation_energy_eV_per_atom": -0.936, "structure_is_by_analogy": true}, {"formula": "LaIrGe2", "space_group": "Cmcm", "share_of_atoms": 0.133, "formation_energy_eV_per_atom": -0.896, "structure_is_by_analogy": true}], "energy_above_that_mixture_meV_per_atom": 86}, "structure": {"cell": {"a": 4.293, "c": 10.72}, "sites": [["La", "2g", 0, 0.5, 0.2642], ["Sc", "1a", 0, 0, 0], ["Ir", "1b", 0.5, 0.5, 0], ["Ir", "2g", 0, 0.5, 0.6177], ["Ge", "1c", 0.5, 0.5, 0.5], ["Ge", "1d", 0, 0, 0.5], ["Ge", "2g", 0, 0.5, 0.8494]], "relaxed_in": "r²SCAN", "before_relaxation": {"source": "a calculated one from the Alexandria database", "space_group": "P-4m2", "cell": {"a": 4.305, "c": 10.818}, "sites": [["La", "2g", 0, 0.5, 0.2647], ["Sc", "1a", 0, 0, 0], ["Ir", "1b", 0.5, 0.5, 0], ["Ir", "2g", 0, 0.5, 0.619], ["Ge", "1c", 0.5, 0.5, 0.5], ["Ge", "1d", 0, 0, 0.5], ["Ge", "2g", 0, 0.5, 0.8494]]}}, "notes_on_the_results": {"notes": ["No lower state came from starting with parallel or opposed spins."]}, "run_times": {"relaxation_and_ground_state": ["The learned potential PET-MAD, first guess at the structure, which DFT may not use (10 atoms): 12 s on 4 vCPUs (AMD EPYC).", "r²SCAN single point, 9 runs (10 atoms): from 12 s (192 k-points, light settings) to 31 s (432 k-points) on 4 vCPUs (AMD EPYC), summing to 3.1 min.", "r²SCAN single point, 3 runs (20 atoms, spin-polarised, light settings): from 19 s (100 k-points) to 31 s (128 k-points) on 16 vCPUs (AMD EPYC), summing to 71 s.", "r²SCAN relaxation (10 atoms, 196 k-points, 5 steps): 30 s on 4 vCPUs (AMD EPYC).", "r²SCAN single point with band energies (10 atoms, 256 k-points, bands at 130 k-points): 16 s on 16 vCPUs (AMD EPYC).", "r²SCAN single point with density of states (10 atoms, 147 k-points, 1,176-point k-mesh for the density of states): 12 s on 16 vCPUs (AMD EPYC).", "r²SCAN+SOC single point with density of states (10 atoms, 147 k-points, 1,176-point k-mesh for the density of states): 53 s on 16 vCPUs (AMD EPYC).", "Together these used 56 vCPU-minutes."]}}